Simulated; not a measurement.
{"formula": "Na2LaInCl6", "space_group": "R3", "property": "electric field gradients and quadrupole couplings", "method": {"name": "r²SCAN+rVV10", "program": "dft", "known_error": "In our tests on 74 crystals, 83 quadrupole couplings of various elements lay typically 10% from the measured ones, and within 25% four times in five, though small ones can be far off."}, "notes": ["The gradients are for atoms at rest. Vzz is the tensor's principal value of largest size. A coupling is the size of eQVzz/h, for the isotope's tabulated quadrupole moment Q (Stone, IAEA, INDC(NDS)-0833, 2021). A site's number counts its element's sites in the structure's order.", "Spin–orbit coupling is left out, which can move the gradients at and beside In. In our tests it moved some heavy elements' by next to nothing, and Bi's in Bi₂Se₃ by over half.", "The remaining notes are on the crystal's structure and ground state.", "The gap of a halide in r²SCAN+rVV10 is typically 25 to 35% too narrow, by our tests."], "caution": "Some of these results are doubtful; see the notes after them.", "structure": {"cell": {"a": 7.226, "c": 18.887}, "sites": [["Na", "3a", 0, 0, 0], ["Na", "3a", 0, 0, 0.4878], ["La", "3a", 0, 0, 0.6903], ["In", "3a", 0, 0, 0.2121], ["Cl", "9b", 0.0151, 0.3567, 0.7543], ["Cl", "9b", 0.019, 0.5998, 0.2565]], "relaxed_in": "r²SCAN+rVV10", "starting_structure": "a calculated one from the Alexandria database"}, "values": {"sites": {"Na1": {"Vzz_1e21_V_per_m2": 0.078, "asymmetry": 0.0, "isotope": "23Na", "quadrupole_coupling_size_MHz": 0.197, "highest_NQR_line_MHz": 0.099}, "Na2": {"Vzz_1e21_V_per_m2": 0.117, "asymmetry": 0.0, "isotope": "23Na", "quadrupole_coupling_size_MHz": 0.295, "highest_NQR_line_MHz": 0.148}, "La": {"Vzz_1e21_V_per_m2": 2.77, "asymmetry": 0.0, "isotope": "139La", "quadrupole_coupling_size_MHz": 13.8, "highest_NQR_line_MHz": 2.96}, "In": {"Vzz_1e21_V_per_m2": 2.54, "asymmetry": 0.0, "isotope": "115In", "quadrupole_coupling_size_MHz": 47.5, "highest_NQR_line_MHz": 7.91}, "Cl1": {"Vzz_1e21_V_per_m2": -2.43, "asymmetry": 0.97, "Vzz_axis": "at 75° to its shortest bond (to Na)", "isotope": "35Cl", "quadrupole_coupling_size_MHz": 4.8, "highest_NQR_line_MHz": 2.75}, "Cl2": {"Vzz_1e21_V_per_m2": 2.19, "asymmetry": 0.41, "Vzz_axis": "at 89° to its shortest bond (to Na)", "isotope": "35Cl", "quadrupole_coupling_size_MHz": 4.33, "highest_NQR_line_MHz": 2.23}}}, "ground_state": {"method": "r²SCAN+rVV10", "program": "dft", "energy_above_hull_meV_per_atom": 74, "magnetic_order": "none"}, "notes_on_the_results": {"notes": ["By Löwdin's projections, Cl1's p orbital along the axis of Vzz holds 1.89 electrons, and the two across it 1.84 each on average; Cl2's p orbital along the axis of Vzz holds 1.79 electrons, and the two across it 1.88 each on average. These counts move charge from anions to cations, so they compare only between sites with like neighbours, and to about 0.03 electron. In our tests an imbalance of under 0.2 electron followed the gradient poorly.", "Where the asymmetry is near 1, Vzz's sign and axis say little."]}, "run_times": {"this_property": ["r²SCAN+rVV10 single point with electric field gradients (10 atoms, 5×5×5 k-mesh): 45 s on 4 vCPUs (Intel Xeon).", "r²SCAN+rVV10 single point (10 atoms, 5×5×5 k-mesh): 54 s on 4 vCPUs (Intel Xeon).", "Together these used 6.6 vCPU-minutes."]}}